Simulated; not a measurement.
{"formula": "ZnB2O4", "space_group": "C2/c", "property": "surface energy and band edges", "of": {"face": "(1 1 0)", "termination": "O, with B at 0.11 Å beneath it as cut"}, "method": {"name": "r²SCAN on a slab, with HSE06 for the band edges that are marked so", "program": "dft", "known_error": "In our tests on ten faces, ionisation energies were on average 0.4 eV off in HSE06 and 0.8 in r²SCAN, and up to 1.1 and 1.7 too low (MgO), and seven faces' affinities 0.3 and 0.4 eV off on average, and up to 0.9 and 1.2; the surface energy is untested."}, "notes": ["The cut parts groups that share a corner in the crystal, and leaves the bridging O on only one of them. Such a face may bond again in a way that wasn't found, and lie much lower.", "The band edges are the crystal's own, and leave out the face's states in the gap.", "The cut breaks 8.6 B–O (1.51 Å) and 8.6 Zn–O (2.06 Å) bonds per nm², for the two new faces together.", "The slab is bare and stoichiometric. A learned potential (PET-OMat) chose its cut and starting positions, from which r²SCAN relaxed it, with its middle held. A reconstruction may have been missed.", "The remaining notes are on the crystal's structure and ground state.", "The gap in r²SCAN is typically 20 to 30% too narrow, by our tests."], "structure": {"cell": {"a": 9.25, "b": 5.736, "c": 4.398, "beta": 106.01}, "sites": [["Zn", "4e", 0, 0.1822, 0.25], ["B", "8f", 0.19, 0.3914, 0.8811], ["O", "8f", 0.1427, 0.4159, 0.5423], ["O", "8f", 0.1435, 0.1575, 0.9827]], "relaxed_in": "r²SCAN", "starting_structure": "a calculated one from the Open Quantum Materials Database", "slab": {"atoms": 70, "thickness_A": 24.1, "surface_cell": {"a": 4.4, "b": 5.44, "gamma": 76.4}}}, "values": {"surface_energy_J_per_m2": 0.56, "ionisation_energy_eV": 7.79, "electron_affinity_eV": 2.59, "ionisation_energy_hse06_eV": 8.69, "electron_affinity_hse06_eV": 2.15, "gap_at_face_eV": 4.92, "filled_surface_states_above_valence_top_eV": 0.11, "empty_surface_states_below_conduction_bottom_eV": 0.16, "tensile_surface_stress_averaged_over_directions_N_per_m": -0.8, "outer_atoms_move_out_from_slab_middle_A": {"O": -0.05}}, "ground_state": {"method": "r²SCAN", "program": "dft", "energy_above_hull_meV_per_atom": 62, "magnetic_order": "none"}, "run_times": {"this_property": ["The learned potential PET-OMat, first guess at the structure, which DFT may not use (14 atoms): 10 s on 4 vCPUs (Intel Xeon).", "The learned potential PET-OMat, screening and relaxations of candidate slabs, 3 runs (at most 128 atoms): from 99 s (1 face) to 14 min (15 faces) on 16 vCPUs (AMD EPYC), summing to 19 min.", "r²SCAN relaxation in a fixed cell, 8 runs (cell with vacuum): from 13 s (70 atoms, 12 k-points, 3 steps) to 1.7 min (84 atoms, 9 k-points, 17 steps) on 16 vCPUs (Intel Xeon), summing to 5.6 min.", "r²SCAN single point, 10 runs: from 8 s (28 atoms, 54 k-points) to 44 s (140 atoms, 9 k-points, cell with vacuum) on 16 vCPUs (Intel Xeon), summing to 3.9 min.", "r²SCAN single point, 5 runs: from 13 s (14 atoms, 100 k-points) to 41 s (56 atoms, 6 k-points, cell with vacuum) on 4 vCPUs (Intel Xeon), summing to 2.2 min.", "r²SCAN single point with band energies, 4 runs (cell with vacuum): from 55 s (84 atoms, 15 k-points, bands at 26 k-points) to 2.5 min (140 atoms, 9 k-points, bands at 20 k-points) on 16 vCPUs (Intel Xeon), summing to 5.3 min.", "r²SCAN single point with band energies, 2 runs (14 atoms, bands at 1 k-point): 6 s (50 k-points) and 8 s (60 k-points) on 4 vCPUs (Intel Xeon).", "HSE06 single point with band energies (14 atoms, 50 k-points, bands at 1 k-point): 10 s on 16 vCPUs (Intel Xeon).", "HSE06 single point, 4 runs (cell with vacuum): from 33 s (42 atoms, 9 k-points) to 2.4 min (84 atoms, 4 k-points) on 16 vCPUs (Intel Xeon), summing to 6.0 min.", "Together these used 11 vCPU-hours.", "These runs were for 4 cuts of its faces together."]}}